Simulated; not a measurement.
{"formula": "Sb2P5O16", "space_group": "Pc", "property": "band gap", "method": {"name": "HSE06, without phonons or spin–orbit coupling, but for the values that name the coupling", "program": "dft", "known_error": "We have no test on such magnets, and in our tests on 44 magnetic insulators of 3d metals HSE06 missed the measured gap by 0.7 eV on average."}, "notes": ["The least direct gap is taken within one spin.", "That is with the moments along c, and is only an estimate, since a magnet's band edges may be other states in the two methods.", "Coordinates of k are in the reciprocal axes of the conventional cell.", "The remaining notes are on the crystal's structure and ground state.", "r²SCAN can choose the wrong magnetic order, or give one to a crystal that really has none."], "caution": "The crystal's structure or ground state is in some doubt; see the notes after the results.", "values": {"band_gap_eV": 1.41, "gap_type": "between opposite spins", "valence_top_at": "zone-boundary point k = (0.5, 0, 0)", "conduction_bottom_at": "zone-boundary point k = (0, 0.5, 0)", "least_direct_gap_eV": 2.17, "least_direct_gap_at": "Γ", "band_gap_with_spin_orbit_eV": 1.41, "sizes_of_the_largest_moments_within_atomic_spheres_μB": {"Sb": 0.17, "O": 0.12}}, "structure": {"cell": {"a": 7.311, "b": 10.575, "c": 10.509, "beta": 111.26}, "sites": [["Sb", "2a", 0, 0.1222, 0], ["Sb", "2a", 0.4669, 0.3652, 0.3994], ["P", "2a", 0.1912, 0.102, 0.3428], ["P", "2a", 0.3269, 0.3908, 0.0564], ["P", "2a", 0.5838, 0.0455, 0.3632], ["P", "2a", 0.6064, 0.1911, 0.7445], ["P", "2a", 0.6705, 0.3302, 0.99], ["O", "2a", 0.0754, 0.0586, 0.4285], ["O", "2a", 0.1043, 0.0502, 0.1966], ["O", "2a", 0.1806, 0.2867, 0.9921], ["O", "2a", 0.2208, 0.2438, 0.3459], ["O", "2a", 0.2987, 0.502, 0.9588], ["O", "2a", 0.3386, 0.4313, 0.198], ["O", "2a", 0.4003, 0.0312, 0.41], ["O", "2a", 0.5308, 0.0488, 0.7351], ["O", "2a", 0.5096, 0.2545, 0.6133], ["O", "2a", 0.542, 0.3317, 0.0815], ["O", "2a", 0.5373, 0.2468, 0.8615], ["O", "2a", 0.5958, 0.1752, 0.3156], ["O", "2a", 0.7026, 0.4571, 0.9437], ["O", "2a", 0.7531, 0.0115, 0.9798], ["O", "2a", 0.8302, 0.188, 0.8021], ["O", "2a", 0.8505, 0.2524, 0.0705]], "relaxed_in": "r²SCAN", "starting_structure": "a calculated one from the Materials Project"}, "ground_state": {"method": "r²SCAN", "program": "dft", "energy_above_hull_meV_per_atom": 54, "band_gap_eV": 0.68, "band_gap_with_spin_orbit_eV": 0.68, "magnetic_order": "ferromagnetic", "kind_of_order_is_decided_in_this_method": false}, "notes_on_the_results": {"notes": ["The valence top is in the majority spin, and the conduction bottom in the other.", "Spin–orbit coupling doesn't change the gap in r²SCAN on this structure, and so is taken not to change HSE06's.", "The remaining notes are on the crystal's structure and ground state.", "The magnetic order is undecided, since the lowest states are too close to rank with confidence.", "The gap depends on the order: in r²SCAN and on the same k-points, another state, with opposed spins and no net moment, has a gap that is 0.15 eV wider.", "By the formula's charges, its Sb has a partly filled s shell, so in the real crystal those ions may split into two valences, and have no moments. In our tests the lowest forms of BaBiO₃, SrBiO₃ and BiO₂ had two Bi sites and no moments."]}, "run_times": {"this_property": ["HSE06 single point with band energies (46 atoms, 12 k-points, bands at 8 k-points, spin-polarised): 1.7 min on 32 vCPUs (AMD EPYC)."]}}